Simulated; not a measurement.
{"formula": "PdAu2Bi2", "space_group": "C2/m", "property": "optical response and colour of a metal", "method": {"name": "r²SCAN", "program": "dft", "known_error": "In our tests on 21 metals, its reflectance near 633 nm missed the measured one by 4 percentage points in the median, but by 19 to 28 in copper, TiN and AuAl₂, and in an earlier test by 38 in VN."}, "notes": ["The spectrum is that of independent particles, without local fields or spin–orbit coupling. The free electrons' damping isn't calculated, but taken as 0.1 eV. The transitions between bands are smeared by 0.1 eV, and their lifetimes, which would smooth peaks and dips, are left out.", "A reflectance is a flat surface's at normal incidence, and the colour is that of its mirror reflection in daylight. They and ε are means over polarisations. The film is free-standing and has that mean ε, and the sunlight is AM1.5G. The sphere is far smaller than the wavelength, and a value for a range is a mean over photon energy.", "r²SCAN puts the filled d bands of Au too high, so any transitions from them begin too low, in a true metal by some tenths of an eV.", "The lowest plasmon is taken as the first energy at which ε₁ rises through zero with an ε₂ under 2, or under 5 if that zero is sharp. The strongest peak of energy loss can lie far higher. Over 8 eV ε₁ often grazes zero, so the plasmon can be many eV wide, and another zero could have counted. Its energy hasn't been tested against measurement."], "values": {"unscreened_plasma_energy_of_free_electrons_eV": 4.78, "least_unscreened_plasma_energy_over_polarisations_eV": 4.26, "polarisation_of_plasmon_and_onset": "in the direction in which the crystal conducts best", "lowest_plasmon_eV": 10.49, "interband_onset_eV": null, "reflectance_percent": {"450 nm": 61, "550 nm": 66, "633 nm": 68, "650 nm": 69}, "permittivity_at_633_nm": {"ε1": -13, "ε2": 24}, "interband_ε2": {"0.5 eV": 103, "0.75 eV": 83, "1 eV": 55, "1.25 eV": 46, "1.5 eV": 37, "2 eV": 23, "3 eV": 14, "5 eV": 6.1}, "plasmonic_quality_−ε1/ε2_at_633_nm": 0.54, "colour_CIELAB": {"L*": 85, "a*": 0, "b*": 4, "C*": 4}, "sunlight_absorbed_by_an_opaque_piece_percent": 30, "daylight_through_a_10_nm_film_percent": 19, "width_of_hyperbolic_range_eV": 0.0, "absorption_of_a_small_sphere_in_water_um2_per_um3": {"400 to 700 nm": 14, "700 to 1350 nm": 3.2}, "mean_interband_ε2_from_800_to_2500_nm": 62}, "structure": {"cell": {"a": 10.545, "b": 3.977, "c": 11.451, "beta": 113.06}, "sites": [["Pd", "4i", 0.2186, 0, 0.3058], ["Au", "4i", 0.0436, 0, 0.8973], ["Au", "4i", 0.1458, 0, 0.5201], ["Bi", "4i", 0.3064, 0, 0.88], ["Bi", "4i", 0.4971, 0, 0.324]], "relaxed_in": "r²SCAN", "starting_structure": "a calculated one from the Alexandria database"}, "ground_state": {"method": "r²SCAN", "program": "dft", "energy_above_hull_meV_per_atom": 70, "magnetic_order": "none"}, "notes_on_the_results": {"notes": ["The free electrons' plasma energy is 4.78 eV (5.2 along b, 4.8 at 11° from a and 4.3 at 12° from c). The plasmon is given for light polarised in the direction in which the crystal conducts best. With the transitions between bands, the lowest plasmon lies at 10.49 eV, where that polarisation's ε₁ rises through zero and ε₂, with the free electrons' part, is 1.6.", "For light polarised in the direction in which the crystal conducts best, the ε₂ of the transitions between bands is already over 1 at 0.3 eV, the lowest energy that is looked at, so no onset is given. A clear window, in which it stays under 1 just above the plasmon, is looked for only where the plasmon lies under 5 eV.", "At 633 nm, depending on the polarisation, the reflectance runs from 63 to 73%, a contrast of 10 points.", "The absorption of a small sphere of it in water has no strong, clear peak between 0.5 and 5 eV, but rises to 88 μm² per μm³ by 5 eV. The sphere's plasmon needs ε₁ near −3.5 and a small ε₂."]}, "run_times": {"this_property": ["r²SCAN single point with independent-particle optics (10 atoms, 288 k-points, 144-point k-mesh for the optics, 161 bands, k·p interpolation between the k-points): 47 s on 16 vCPUs (AMD EPYC)."]}}